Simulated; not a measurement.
{"formula": "Ag2CuF6", "space_group": "P2_1/c", "property": "band gap", "method": {"name": "HSE06, without phonons or spin–orbit coupling", "program": "dft", "known_error": "In our tests HSE06 and r²SCAN disagreed on which magnets are half-metals, as on Co₂MnSi and Co₂FeSi, and we have no test of one spin's gap against measurement."}, "notes": ["HSE06 exaggerates a metal's splitting of the spins, and can make a half-metal of one that really has no such gap, or no moments.", "The calculation keeps the crystal's symmetry, so it could miss a gap that needs orbitals or charges to order, or atoms to pair.", "The remaining notes are on the crystal's structure and ground state.", "Without a U, r²SCAN can turn an insulating oxide or halide with moments into a metal.", "r²SCAN can give a metal moments that are too large, or that the real one lacks, and can choose the wrong order."], "caution": "The crystal's structure or ground state is in some doubt; see the notes after the results.", "structure": {"cell": {"a": 5.53, "b": 5.458, "c": 10.322, "beta": 124.36}, "sites": [["Ag", "4e", 0.2705, 0.0788, 0.796], ["Cu", "2a", 0, 0, 0], ["F", "4e", -0.0129, 0.7596, 0.6199], ["F", "4e", 0.228, 0.684, 0.4509], ["F", "4e", 0.3542, 0.1212, 0.1863]], "relaxed_in": "r²SCAN", "starting_structure": "a calculated one from the Alexandria database"}, "values": {"band_gap_eV": 0.0, "gap_of_one_spin_eV": 5.25}, "ground_state": {"method": "r²SCAN", "program": "dft", "energy_above_hull_meV_per_atom": 47, "band_gap_eV": 0.0, "magnetic_order": "ferromagnetic", "kind_of_order_is_decided_in_this_method": false}, "notes_on_the_results": {"notes": ["The valence and conduction bands overlap, by at least 0.12 eV.", "It is a half-metal in HSE06: the majority spin has a gap of 5.25 eV, with the Fermi level about 1.3 eV above the gap's lower edge.", "In r²SCAN it is a half-metal too.", "The remaining notes are on the crystal's structure and ground state.", "The crystal's relaxation moved far from the starting structure.", "Another structure of this formula, one from OQMD in space group P4_2/mnm, lies 14 meV per atom below the crystal.", "The magnetic order is undecided, since the lowest states are too close to rank with confidence."]}, "run_times": {"this_property": ["HSE06 single point with band energies (18 atoms, 75 k-points, bands at 12 k-points, spin-polarised): 1.7 min on 16 vCPUs (AMD EPYC).", "HSE06 single point with band energies (18 atoms, 75 k-points, bands at 12 k-points, spin-polarised): 81 s on 32 vCPUs (AMD EPYC).", "PBEsol+U single point, 6 runs (18 atoms, 12 k-points, spin-polarised): 9 to 13 s each on 4 vCPUs (AMD EPYC), summing to 71 s.", "PBEsol+U search for the lowest filling of the orbitals (18 atoms, 12 k-points, spin-polarised, light settings): 4.5 min on 4 vCPUs (AMD EPYC).", "Together these used 93 vCPU-minutes."]}}